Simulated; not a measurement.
{"formula": "CuNiMnSe4", "space_group": "Imma", "property": "electric field gradients and quadrupole couplings", "method": {"name": "r²SCAN", "program": "our DFT code", "known_error": "In our tests on 74 crystals, none a known magnet or with a U, 83 quadrupole couplings lay typically 10% from the measured ones, but small ones can be far off, and in four salts with nearly degenerate d orbitals Fe's Mössbauer splittings were mostly 1.6 to 3 times too large."}, "notes": ["The gradients are for atoms at rest. Vzz is the tensor's principal value of largest size. A coupling is the size of eQVzz/h, for the isotope's tabulated quadrupole moment Q (Stone, IAEA, INDC(NDS)-0833, 2021). A site's number counts its element's sites in the structure's order.", "The gradient at Ni is less sure than the known error says. In our repeats of gradients over 0.3 × 10²¹ V/m² that passed our other checks, our DFT code's and VASP's sizes differed by over a quarter at 17 of 48 sites of Ni and 12 of 44 of Ir, against 4% of all others.", "The gradients are those of the magnetic state, whose order, uneven filling of the orbitals or slight distortion can give a site a gradient or an asymmetry that the structure's symmetry forbids. Where it makes a site's atoms differ, the largest is given. An NQR line leaves out the hyperfine field of that order, which would split it.", "The remaining notes are on the crystal's structure and ground state.", "Without a U, r²SCAN can turn an insulating sulfide or selenide with moments into a metal, as r²SCAN did GaV₄S₈ in our tests, though most such metals had no gap in HSE06 either.", "r²SCAN can give a metal moments that are too large, or that the real one lacks, and can choose the wrong order."], "caution": "Some of these results are doubtful; see the notes after them.", "structure": {"cell": {"a": 7.226, "b": 7.263, "c": 10.299}, "sites": [["Cu", "4e", 0, 0.25, 0.6226], ["Ni", "4a", 0, 0, 0], ["Mn", "4c", 0.25, 0.25, 0.25], ["Se", "8h", 0, 0.0114, 0.2385], ["Se", "8i", 0.2287, 0.25, 0.006]], "relaxed_in": "r²SCAN", "starting_structure": "a calculated one from the Alexandria database"}, "values": {"sites": {"Cu": {"Vzz_1e21_V_per_m2": -0.48, "asymmetry": 0.77, "Vzz_axis": "along a", "isotope": "63Cu", "quadrupole_coupling_size_MHz": 2.54, "highest_NQR_line_MHz": 1.39}, "Ni": {"Vzz_1e21_V_per_m2": -0.72, "asymmetry": 0.73, "isotope": "61Ni", "quadrupole_coupling_size_MHz": 2.83, "highest_NQR_line_MHz": 1.54}, "Mn": {"Vzz_1e21_V_per_m2": 0.6, "asymmetry": 0.85, "isotope": "55Mn", "quadrupole_coupling_size_MHz": 4.81, "highest_NQR_line_MHz": 1.3}, "Se1": {"Vzz_1e21_V_per_m2": 3.97, "asymmetry": 0.53}, "Se2": {"Vzz_1e21_V_per_m2": -4.47, "asymmetry": 0.04}}}, "ground_state": {"method": "r²SCAN", "program": "our DFT code", "energy_above_hull_meV_per_atom": 18, "magnetic_order": "ferromagnetic"}, "notes_on_the_results": {"notes": ["By Löwdin's projections, Cu's d orbitals hold 9.70 electrons, and dxy + dx²−y² − (dxz + dyz)/2 − dz² is 0.00, with z along the axis of Vzz. These counts move charge from anions to cations, so they compare only between sites with like neighbours, and to about 0.03 electron. A positive imbalance makes Vzz more positive, but uneven p orbitals, which aren't counted, often outweigh it.", "At Ni, Mn, Se1 and Se2, a coarser mesh of k-points may change the gradient by up to a quarter, or by 0.04 × 10²¹ V/m² where it is small.", "Where the asymmetry is near 1, Vzz's sign and axis say little."]}, "run_times": {"this_property": ["Our DFT code, r²SCAN single point with electric field gradients, 2 runs (14 atoms, spin-polarised): 54 s (7×7×7 k-mesh) and 1.8 min (9×9×9 k-mesh) on 16 vCPUs (AMD EPYC).", "Our DFT code, r²SCAN single point (14 atoms, 7×7×7 k-mesh, spin-polarised): 80 s on 16 vCPUs (AMD EPYC).", "Together these used 65 vCPU-minutes."]}}